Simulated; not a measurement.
{"formula": "Ag2InGaS4", "space_group": "I-4", "property": "large polarons", "method": {"name": "r²SCAN, by Fröhlich's model and Feynman's solution of it, from the band masses, the Born charges and the vibrations at Γ", "program": "dft", "known_error": "In our tests on six simple semiconductors and halides, the electrons' coupling lay within 20% of the value that follows from measurements in five (listed by Devreese, arXiv:cond-mat/0004497) and was half of it in CuCl (whose measured phonon we took from memory), and holes, edges of d or f bands and compounds of Pb, Bi or Po weren't tested."}, "notes": ["Spin–orbit coupling is left out. Where an edge is made of the levels of In, other than s levels, it can change that carrier's mass severalfold, and the other values change with the mass.", "Masses are in electron masses, at the polar phonons' energy from each band edge, and α is the Fröhlich coupling. The model leaves out short-range forces, which can trap a carrier whatever its α.", "The remaining notes are on the crystal's structure and ground state.", "r²SCAN puts Cu's and Ag's filled d levels too high, so such a compound's gap is typically 0.6 to 1.1 eV too narrow, and can close."], "caution": "Some of these results are doubtful; see the notes after them.", "structure": {"cell": {"a": 5.824, "c": 10.872}, "sites": [["Ag", "2a", 0, 0, 0], ["Ag", "2c", 0, 0.5, 0.25], ["In", "2b", 0, 0, 0.5], ["Ga", "2d", 0, 0.5, 0.75], ["S", "8g", 0.2244, 0.2653, 0.6316]], "relaxed_in": "r²SCAN", "starting_structure": "a calculated one from the Materials Project"}, "values": {"electron_frohlich_coupling": 0.396, "electron_polaron_binding_meV": 14, "electron_polaron_mass_m_e": 0.18, "hole_frohlich_coupling": 0.894, "hole_polaron_binding_meV": 32, "hole_polaron_mass_m_e": 0.99, "mean_longitudinal_polar_phonon_meV": 35}, "ground_state": {"method": "r²SCAN", "program": "dft", "energy_above_hull_meV_per_atom": 0, "magnetic_order": "none"}, "notes_on_the_results": {"notes": ["ε∞ is 6.40 and ε₀ is 9.38, and 1/ε∞ − 1/ε₀, as a mean over directions, is 0.0496. The longitudinal polar modes that screen most lie between 25 and 45 meV.", "Electrons, at Γ: the conductivity mass is 0.17, and α uses ⟨√m⟩² = 0.16. Summed over the polar modes, α is 0.40, and with a mean phonon of 35 meV the length √(ħ/2mω) is 25.8 Å. The polaron is bound by 14.1 meV, and its mass is 0.18.", "Holes, at Γ: the conductivity mass is 0.81, and α uses ⟨√m⟩² = 0.84. Summed over the polar modes, α is 0.89, and with a mean phonon of 35 meV the length √(ħ/2mω) is 11.3 Å. The polaron is bound by 32.1 meV, and its mass is 0.99. With the band's anisotropy, the coupling adds to the polaron's mass, to first order, as α = 1.18 would in a round band. By direction and band, the masses run from about 0.20 to 1.7 or more, so one mass stands for them only roughly.", "Each band within 0.12 eV of an edge is calculated out to 0.4 Å⁻¹ from it, and interpolated smoothly between the calculated directions. The conductivity mass is from the carriers' mean squared speed in those bands, by Boltzmann's weights. Their kT is set to two fifths of the phonons' energy, so that a parabolic band's current would be carried at that energy.", "For the coupling and the range of masses, a band is taken as a parabola in each direction, which understates α and the polaron's mass where it flattens further out. Where it doesn't reach the phonons' energy, the parabola is fitted where it comes nearest to that, and is rough. In the coupling, a split-off band counts by its Boltzmann factor at 300 K, or is left out if it's over 0.04 eV away and flat in some direction. A polaron's mass is the conductivity mass times the factor that Feynman's whole solution gives for the ellipsoid that best fits its band.", "With so narrow a calculated gap, ε∞ and a light band's mass can be far off, and the polarons' values with them."]}, "run_times": {"this_property": ["r²SCAN DFPT Γ-point phonons, permittivity and Born charges with their ground state (8 atoms, 128 k-points, 224-point k-mesh for the field's response in a reduced basis): 6.4 min on 16 vCPUs (Intel Xeon).", "r²SCAN single point with band energies, 2 runs (8 atoms, 4×4×4 k-mesh): 18 s (bands at 49 k-points) and 64 s (bands at 169 k-points) on 4 vCPUs (Intel Xeon).", "Together these used 1.8 vCPU-hours."]}}